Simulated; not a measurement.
{"formula": "K3InPu2S6", "space_group": "C2/m", "property": "relaxed structure and formation energy", "method": {"name": "r²SCAN+rVV10", "program": "dft", "known_error": "On compounds of Pa to Cm in our tests, with or without rVV10, it missed over 50 measured formation enthalpies by 0.07 to 0.08 eV per atom and 147 volumes by 2.2% on average."}, "notes": ["A learned potential took the relaxation's first steps, and DFT finished it. No distortion of lower symmetry was looked for, except any that an order of spins or orbitals brings, so the crystal may be unstable against one.", "The values with spin–orbit coupling rest on a further run, with no atom moved and the spins started along c. All the others leave it out. With Pa to Cm we haven't tested the coupling's effect on the formation energy against measurement, and it can differ much between functionals and between programs.", "The hull is built from a list of measured and predicted phases of these elements, in the same method. Most of those were relaxed by a learned potential and then loosely by DFT, which in a few left the potential's cell as it was.", "In our tests the cohesive energies of Th to Cm missed by up to 1 eV per atom.", "The density takes Pu's mass number as 244.", "A label such as K1 counts that element's sites, in the structure's order.", "The formation energy is relative to bcc K, fcc In, distorted δ-Pu (not its usual form, antiferromagnetic in r²SCAN+rVV10, unlike the real metal) and orthorhombic S₈.", "Our list of phases has no other structure of this formula, so none was compared.", "A partly filled 5f shell has several states in r²SCAN, and a calculation can end in one that is up to 0.1 eV per atom above the lowest, with another gap and another ranking of the magnetic orders.", "The moments on plutonium are the spins alone, without the orbital moment, which opposes the spin and is usually as large or larger. The real moments on plutonium, and their order, may be quite different, or they may vanish. With five 5f electrons plutonium's real moment is about 1 μB at most, and with six it is zero, so a larger spin here doesn't mean a larger real moment.", "Plutonium has no stable isotope, so this crystal is radioactive.", "Its gap is called direct or indirect in the zone of the magnetic cell, which is 4 times as large as the crystal's primitive cell and folds its bands. r²SCAN puts the filled 5f levels of plutonium too high and the empty ones too low, so the real gap may be much wider than r²SCAN's.", "With spin–orbit coupling a gap in r²SCAN+rVV10 is usually too narrow, so it needn't be nearer the real one than the gap without.", "r²SCAN+rVV10 can choose the wrong magnetic order, or give one to a crystal that really has none."], "caution": "Some of these results are doubtful; see the notes after them.", "structure": {"cell": {"a": 7.032, "b": 12.188, "c": 7.625, "beta": 107.97}, "sites": [["K", "2a", 0, 0, 0], ["K", "4g", 0, 0.3321, 0], ["In", "2d", 0, 0.5, 0.5], ["Pu", "4h", 0, 0.1664, 0.5], ["S", "4i", 0.2473, 0, 0.7043], ["S", "8j", 0.2281, 0.3396, 0.7039]], "relaxed_in": "r²SCAN+rVV10", "before_relaxation": {"source": "a calculated one from the Alexandria database", "space_group": "C2/m", "cell": {"a": 7.076, "b": 12.253, "c": 7.685, "beta": 107.83}, "sites": [["K", "2a", 0, 0, 0], ["K", "4g", 0, 0.3344, 0], ["In", "2d", 0, 0.5, 0.5], ["Pu", "4h", 0, 0.1668, 0.5], ["S", "4i", 0.2368, 0, 0.6991], ["S", "8j", 0.2315, 0.3351, 0.6998]]}}, "values": {"formation_energy_eV_per_atom": -1.667, "energy_above_hull_meV_per_atom": 34, "cohesive_energy_eV_per_atom": 4.27, "band_gap_eV": 0.89, "gap_is_direct": true, "least_direct_gap_eV": 0.89, "density_g_per_cm3": 4.88, "volume_Å3_per_atom": 25.9, "magnetic_order": "antiferromagnetic", "kind_of_order_is_decided_in_this_method": true, "net_moment_μB_per_formula_unit": 0.0, "formation_energy_with_spin_orbit_eV_per_atom": -1.655, "band_gap_with_spin_orbit_eV": 0.65, "dimensions_of_bonding": 3, "is_polar": false, "nearest_neighbours_Å": {"In–S": 2.7, "Pu–S": 2.81, "K–S": 3.15}, "neighbours": {"K1": "6 S (4 at 3.15 and 2 at 3.24 Å) [KS₆ octahedron, angles 77 to 103°]", "K2": "6 S (2 at 3.15, 2 at 3.16 and 2 at 3.24 Å) [KS₆ octahedron, angles 77 to 101°]", "In": "6 S at 2.70 Å [InS₆ octahedron]", "Pu": "6 S at 2.81 Å [PuS₆ octahedron, angles 83 to 95°]", "S1": "1 In at 2.70 Å, 2 Pu at 2.81 Å and 3 K (2 at 3.16 and 1 at 3.24 Å)", "S2": "1 In at 2.70 Å, 2 Pu at 2.81 Å and 3 K (2 at 3.15 and 1 at 3.24 Å)"}, "lowest_mixture_of_other_formulas": [{"formula": "KPuS2", "space_group": "R-3m", "share_of_atoms": 0.667, "formation_energy_eV_per_atom": -1.972, "structure_is_by_analogy": true}, {"formula": "KInS2", "space_group": "C2/c", "share_of_atoms": 0.333, "formation_energy_eV_per_atom": -1.162, "structure_is_from": "the Materials Project"}], "energy_above_that_mixture_meV_per_atom": 34}, "notes_on_the_results": {"notes": ["Through its 6 S, In shares edges with 6 Pu. Through its 6 S, Pu shares edges with 3 In and 3 Pu. That count leaves out K.", "In its magnetic order, a distortion shifts atoms by up to 0.02 Å, which is averaged out in the structure that is given.", "Its band edges weren't searched for again with spin–orbit coupling, so its gap with that may be too wide."]}, "run_times": {"relaxation_and_ground_state": ["The learned potential PET-OMat, first guess at the structure, which DFT may not use (12 atoms): 9 s on 4 vCPUs (AMD EPYC).", "r²SCAN+rVV10 single point, 4 runs (12 atoms, spin-polarised): from 20 s (36 k-points, light settings) to 48 s (32 k-points) on 4 vCPUs (AMD EPYC), summing to 1.9 min.", "r²SCAN+rVV10 single point, 16 runs (spin-polarised): from 21 s (24 atoms, 18 k-points, light settings) to 9.1 min (24 atoms, 96 k-points) on 16 vCPUs, summing to 29 min.", "r²SCAN+rVV10 relaxation (12 atoms, 63 k-points, spin-polarised, 6 steps): 1.7 min on 16 vCPUs (AMD EPYC).", "r²SCAN+rVV10 relaxation, 2 runs (spin-polarised): 14 min (48 atoms, 18 k-points, 5 steps) and 22 min (24 atoms, 36 k-points, 7 steps) on 32 vCPUs.", "r²SCAN+rVV10 relaxation, with its SCF unconverged, 2 runs (spin-polarised): 9.8 min (48 atoms, 18 k-points) and 11 min (24 atoms, 36 k-points) on 16 vCPUs (Intel Xeon).", "r²SCAN+rVV10 single point with band energies, 3 runs (48 atoms, spin-polarised): from 4.0 min (12 k-points, bands at 15 k-points) to 25 min (48 k-points, bands at 86 k-points) on 16 vCPUs, summing to 38 min.", "r²SCAN+rVV10+SOC single point with band energies, with its SCF unconverged (48 atoms, 12 k-points, bands at 15 k-points): 52 min on 16 vCPUs (AMD EPYC).", "r²SCAN+rVV10+SOC single point with band energies (48 atoms, 12 k-points, bands at 15 k-points): 52 min on 32 vCPUs (AMD EPYC).", "Together these used 84 vCPU-hours."]}}